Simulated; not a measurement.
{"material": "monolayer MoSi₂N₄ on Fe(110)", "family": "contacts to monolayer semiconductors", "design": {"channel": "MoSi2N4", "contact": "Fe", "face": null}, "system": "monolayer MoSi₂N₄ on Fe(110)", "channel": "MoSi₂N₄", "contact": "Fe", "contact_structure": "bcc", "contact_face": "(110)", "method": "One unstrained sheet on a slab of the contact, relaxed in r²SCAN+rVV10 by our DFT code, with 0.1 eV of Gaussian smearing, from a structure that the learned potential PET-MAD had chosen and relaxed. The free sheet's HSE06 band edges, with spin–orbit shifts from r²SCAN in VASP, are placed by the electrostatic potential at the sheet's innermost atoms. The values are the cells' weighted mean.", "check_against_measurements": {"summary": "Against published spectra of 18 monolayers on clean conductors (such as those of Bruix et al.), hole barriers were 0.20 eV off (root mean square, and 0.64 at worst), and the change from one channel to another 0.13 eV off, while three monolayer transistors' electron barriers (Xing et al. and Liu et al.) were 0.16 to 0.63 eV under the calculated ones. The change from one contact to another is much less sure: in those spectra it was 0.23 eV off, no better than predicting no change (0.20), and in devices, mostly of thicker flakes that were calculated as one sheet, it was 0.34 eV off against 0.42, a gain that rests on one laboratory's series, with only 5 of 14 large calculated changes measured at half their size or more. One more measured contact gave no result, as its relaxation didn't settle. A later comparison, with one spectrum each of MoSSe, WSSe, PtTe₂, phosphorene, arsenene and PbI₂ (such as that of Sakano et al.), was worse: their hole barriers were 0.38 eV off (0.73 for phosphorene), and a change of channel 0.41 eV, against 0.73 for predicting none. Beyond those, only the dichalcogenides of Mo and W, PtSe₂, InSe and GaSe were compared. The other properties, the metallic compounds and most of the other contacts weren't.", "properties": {"electron barrier": {"bar": "missed, with an error of 0.23 eV in a change of contact in spectra, against 0.20 for predicting no change, though it met the bar in devices and, over all the spectra, for a change of channel", "least_change_taken_as_resolved": "0.45 eV"}, "hole barrier": {"bar": "missed, with an error of 0.23 eV in a change of contact in spectra, against 0.20 for predicting no change, though it met the bar in devices and, over all the spectra, for a change of channel", "least_change_taken_as_resolved": "0.45 eV"}}, "failed": {"a barrier's change between two contacts, against spectra": "an error in a change of 0.23 eV, against a bar of 0.40 and 0.20 for predicting no change, though it beat that against devices"}}, "limits": "This is an ideal, clean and static contact to an undoped sheet, unlike a metal that is evaporated straight onto one. The free sheet's edges are moved rigidly, which leaves out the contact's screening of the gap and the mixing of their states. Barriers read from transistors can be far lower. Only pure Fe, Co and Ni have spin, and no charge density wave is looked for, though a contact's free top layer can relax into one. The sheet can shift one thin slab's work function by up to about 0.3 eV.", "definitions": "The electron barrier is the sheet's conduction edge less the Fermi level, and the hole barrier the Fermi level less its valence edge. The spacing is between the two facing planes of atoms. The work of separation parts the two without letting either relax.", "free_sheet": {"structure": "MoSi₂N₄ type (α₁)", "lattice_A": [2.889, 2.889], "ionisation_energy_eV": 5.873, "electron_affinity_eV": 3.496}, "values": {"electron_barrier_eV": 0.327, "hole_barrier_eV": 2.05, "work_function_of_slab_underside_eV": 4.808, "vacuum_level_change_on_adding_sheet_eV": -0.984, "rigid_work_of_separation_J_per_m2": 0.447, "spacing_between_outer_planes_A": 3.156}, "cells": [{"contact_thickness": "5 planes", "contact_strains": [0.0322, 0.0113], "area_A2": 36.15, "weight": 0.5, "values": {"electron_barrier_eV": 0.331, "hole_barrier_eV": 2.046, "work_function_of_slab_underside_eV": 4.815, "vacuum_level_change_on_adding_sheet_eV": -0.987, "rigid_work_of_separation_J_per_m2": 0.447, "spacing_between_outer_planes_A": 3.157}, "largest_force_eV_per_A": 0.025, "structure_from_learned_potential": {"cell_A": [[0.0, 5.004, 0.0], [-7.223, -2.502, 0.0], [0.0, 0.0, 30.067]], "symbols": ["Mo", "N", "Si", "N", "N", "Si", "N", "Mo", "N", "Si", "N", "N", "Si", "N", "Mo", "N", "Si", "N", "N", "Si", "N", "Mo", "N", "Si", "N", "N", "Si", "N", "Mo", "N", "Si", "N", "N", "Si", "N", "Fe", "Fe", "Fe", "Fe", "Fe", "Fe", "Fe", "Fe", "Fe", "Fe", "Fe", "Fe", "Fe", "Fe", "Fe", "Fe", "Fe", "Fe", "Fe", "Fe", "Fe", "Fe", "Fe", "Fe", "Fe", "Fe", "Fe", "Fe", "Fe", "Fe"], "positions_A": [[-10.994, 1.024, 19.57], [-10.997, 2.695, 20.828], [-10.996, 2.697, 22.564], [-9.55, 1.864, 23.067], [-10.988, 2.69, 18.307], [-10.984, 2.683, 16.623], [-9.557, 1.838, 16.042], [-8.104, 1.028, 19.573], [-8.104, 2.698, 20.827], [-8.106, 2.698, 22.564], [-6.66, 1.863, 23.065], [-8.121, 2.696, 18.299], [-8.121, 2.692, 16.611], [-6.688, 1.871, 16.062], [-9.549, 3.529, 19.577], [-9.55, 5.198, 20.829], [-9.551, 5.2, 22.566], [-8.105, 4.366, 23.067], [-9.545, 5.196, 18.301], [-9.536, 5.188, 16.611], [-8.086, 4.359, 16.072], [-5.214, 1.029, 19.567], [-5.217, 2.696, 20.822], [-5.217, 2.697, 22.561], [-3.773, 1.864, 23.066], [-5.212, 2.699, 18.274], [-5.214, 2.694, 16.578], [-3.743, 1.838, 16.064], [-6.66, 3.53, 19.564], [-6.659, 5.199, 20.825], [-6.661, 5.199, 22.562], [-5.217, 4.365, 23.066], [-6.656, 5.203, 18.299], [-6.657, 5.206, 16.61], [-5.206, 4.389, 16.047], [-5.225, 0.139, 14.001], [-3.2, 1.459, 14.005], [-0.7, 1.978, 14.018], [-5.119, -2.132, 13.81], [-2.534, -1.029, 13.941], [0.01, -0.716, 13.991], [-6.019, 1.668, 12.184], [-3.612, 2.502, 12.184], [-1.204, 3.336, 12.184], [-6.019, -0.834, 12.184], [-3.612, 0.0, 12.184], [-1.204, 0.834, 12.184], [0.0, 0.0, 10.422], [-4.816, -1.668, 10.422], [-2.408, -0.834, 10.422], [0.0, 2.502, 10.422], [-4.816, 0.834, 10.422], [-2.408, 1.668, 10.422], [-1.204, 0.834, 8.647], [-6.019, -0.834, 8.647], [-3.612, 0.0, 8.647], [-1.204, 3.336, 8.647], [-6.019, 1.668, 8.647], [-3.612, 2.502, 8.647], [-2.408, 1.668, 7.0], [0.0, 2.502, 7.0], [-4.816, 0.834, 7.0], [-2.408, 4.17, 7.0], [0.0, 5.004, 7.0], [-4.816, 3.336, 7.0]]}, "structure_after_dft": {"cell_A": [[0.0, 5.004, 0.0], [-7.223, -2.502, 0.0], [0.0, 0.0, 30.067]], "symbols": ["Mo", "N", "Si", "N", "N", "Si", "N", "Mo", "N", "Si", "N", "N", "Si", "N", "Mo", "N", "Si", "N", "N", "Si", "N", "Mo", "N", "Si", "N", "N", "Si", "N", "Mo", "N", "Si", "N", "N", "Si", "N", "Fe", "Fe", "Fe", "Fe", "Fe", "Fe", "Fe", "Fe", "Fe", "Fe", "Fe", "Fe", "Fe", "Fe", "Fe", "Fe", "Fe", "Fe", "Fe", "Fe", "Fe", "Fe", "Fe", "Fe", "Fe", "Fe", "Fe", "Fe", "Fe", "Fe"], "positions_A": [[-11.043, 1.293, 20.237], [-11.043, 2.962, 21.482], [-11.043, 2.962, 23.216], [-9.598, 2.128, 23.713], [-11.042, 2.96, 18.992], [-11.041, 2.96, 17.257], [-9.598, 2.125, 16.761], [-8.153, 1.294, 20.237], [-8.153, 2.962, 21.482], [-8.154, 2.962, 23.216], [-6.709, 2.128, 23.713], [-8.155, 2.962, 18.99], [-8.154, 2.962, 17.255], [-6.711, 2.13, 16.764], [-9.598, 3.796, 20.237], [-9.598, 5.464, 21.482], [-9.598, 5.465, 23.216], [-8.154, 4.63, 23.713], [-9.598, 5.464, 18.991], [-9.597, 5.464, 17.258], [-8.151, 4.631, 16.768], [-5.264, 1.293, 20.237], [-5.265, 2.962, 21.482], [-5.264, 2.962, 23.216], [-3.82, 2.128, 23.713], [-5.265, 2.962, 18.992], [-5.265, 2.962, 17.26], [-3.82, 2.126, 16.773], [-6.709, 3.796, 20.237], [-6.709, 5.464, 21.482], [-6.709, 5.465, 23.216], [-5.264, 4.63, 23.713], [-6.708, 5.465, 18.991], [-6.708, 5.465, 17.258], [-5.262, 4.63, 16.768], [-4.844, 0.84, 13.601], [-2.44, 1.706, 13.602], [-0.038, 2.473, 13.594], [-4.78, -1.673, 13.596], [-2.384, -0.806, 13.63], [0.051, -0.046, 13.634], [-6.019, 1.668, 11.685], [-3.612, 2.502, 11.685], [-1.204, 3.336, 11.685], [-6.019, -0.834, 11.685], [-3.612, 0.0, 11.685], [-1.204, 0.834, 11.685], [0.0, 0.0, 9.712], [-4.816, -1.668, 9.712], [-2.408, -0.834, 9.712], [0.0, 2.502, 9.712], [-4.816, 0.834, 9.712], [-2.408, 1.668, 9.712], [-1.204, 0.834, 7.742], [-6.019, -0.834, 7.742], [-3.612, 0.0, 7.742], [-1.204, 3.336, 7.742], [-6.019, 1.668, 7.742], [-3.612, 2.502, 7.742], [-2.408, 1.668, 5.816], [0.0, 2.502, 5.816], [-4.816, 0.834, 5.816], [-2.408, 4.17, 5.816], [0.0, 5.004, 5.816], [-4.816, 3.336, 5.816]]}}, {"contact_thickness": "6 planes", "contact_strains": [0.0322, 0.0113], "area_A2": 36.15, "weight": 0.5, "values": {"electron_barrier_eV": 0.323, "hole_barrier_eV": 2.054, "work_function_of_slab_underside_eV": 4.801, "vacuum_level_change_on_adding_sheet_eV": -0.982, "rigid_work_of_separation_J_per_m2": 0.446, "spacing_between_outer_planes_A": 3.155}, "largest_force_eV_per_A": 0.027, "structure_from_learned_potential": {"cell_A": [[0.0, 5.004, 0.0], [-7.223, -2.502, 0.0], [0.0, 0.0, 31.818]], "symbols": ["Mo", "N", "Si", "N", "N", "Si", "N", "Mo", "N", "Si", "N", "N", "Si", "N", "Mo", "N", "Si", "N", "N", "Si", "N", "Mo", "N", "Si", "N", "N", "Si", "N", "Mo", "N", "Si", "N", "N", "Si", "N", "Fe", "Fe", "Fe", "Fe", "Fe", "Fe", "Fe", "Fe", "Fe", "Fe", "Fe", "Fe", "Fe", "Fe", "Fe", "Fe", "Fe", "Fe", "Fe", "Fe", "Fe", "Fe", "Fe", "Fe", "Fe", "Fe", "Fe", "Fe", "Fe", "Fe", "Fe", "Fe", "Fe", "Fe", "Fe", "Fe"], "positions_A": [[-12.935, 1.835, 21.323], [-12.935, 3.504, 22.578], [-12.937, 3.504, 24.315], [-11.491, 2.67, 24.816], [-12.952, 3.503, 20.049], [-12.953, 3.5, 18.361], [-11.52, 2.678, 17.814], [-10.046, 1.836, 21.318], [-10.048, 3.503, 22.573], [-10.048, 3.503, 24.312], [-8.603, 2.67, 24.817], [-10.043, 3.507, 20.025], [-10.046, 3.502, 18.33], [-8.576, 2.647, 17.815], [-11.491, 4.336, 21.315], [-11.49, 6.006, 22.576], [-11.492, 6.005, 24.314], [-10.047, 5.171, 24.817], [-11.487, 6.009, 20.05], [-11.489, 6.013, 18.361], [-10.039, 5.195, 17.796], [-7.158, 1.834, 21.327], [-7.158, 3.503, 22.58], [-7.158, 3.504, 24.316], [-5.713, 2.67, 24.818], [-7.153, 3.502, 20.051], [-7.145, 3.494, 18.36], [-5.696, 2.664, 17.822], [-8.602, 4.333, 21.32], [-8.604, 6.005, 22.578], [-8.603, 6.006, 24.315], [-7.158, 5.173, 24.818], [-8.596, 5.999, 20.056], [-8.593, 5.993, 18.372], [-7.166, 5.148, 17.791], [-4.811, 0.084, 15.743], [-2.732, 1.192, 15.56], [-0.136, 2.291, 15.692], [-5.545, -2.21, 15.766], [-2.828, -1.547, 15.749], [-0.82, -0.217, 15.755], [-6.019, 1.668, 13.922], [-3.612, 2.502, 13.922], [-1.204, 3.336, 13.922], [-6.019, -0.834, 13.922], [-3.612, 0.0, 13.922], [-1.204, 0.834, 13.922], [0.0, 0.0, 12.178], [-4.816, -1.668, 12.178], [-2.408, -0.834, 12.178], [0.0, 2.502, 12.178], [-4.816, 0.834, 12.178], [-2.408, 1.668, 12.178], [-1.204, 0.834, 10.415], [-6.019, -0.834, 10.415], [-3.612, 0.0, 10.415], [-1.204, 3.336, 10.415], [-6.019, 1.668, 10.415], [-3.612, 2.502, 10.415], [-2.408, 1.668, 8.649], [0.0, 2.502, 8.649], [-4.816, 0.834, 8.649], [-2.408, 4.17, 8.649], [0.0, 5.004, 8.649], [-4.816, 3.336, 8.649], [-3.612, 2.502, 7.0], [-1.204, 3.336, 7.0], [-6.019, 1.668, 7.0], [-3.612, 0.0, 7.0], [-1.204, 0.834, 7.0], [-6.019, -0.834, 7.0]]}, "structure_after_dft": {"cell_A": [[0.0, 5.004, 0.0], [-7.223, -2.502, 0.0], [0.0, 0.0, 31.818]], "symbols": ["Mo", "N", "Si", "N", "N", "Si", "N", "Mo", "N", "Si", "N", "N", "Si", "N", "Mo", "N", "Si", "N", "N", "Si", "N", "Mo", "N", "Si", "N", "N", "Si", "N", "Mo", "N", "Si", "N", "N", "Si", "N", "Fe", "Fe", "Fe", "Fe", "Fe", "Fe", "Fe", "Fe", "Fe", "Fe", "Fe", "Fe", "Fe", "Fe", "Fe", "Fe", "Fe", "Fe", "Fe", "Fe", "Fe", "Fe", "Fe", "Fe", "Fe", "Fe", "Fe", "Fe", "Fe", "Fe", "Fe", "Fe", "Fe", "Fe", "Fe", "Fe"], "positions_A": [[-13.072, 2.126, 22.086], [-13.072, 3.794, 23.331], [-13.072, 3.794, 25.065], [-11.627, 2.959, 25.562], [-13.073, 3.793, 20.84], [-13.073, 3.793, 19.106], [-11.629, 2.962, 18.615], [-10.182, 2.125, 22.087], [-10.183, 3.794, 23.331], [-10.183, 3.794, 25.066], [-8.738, 2.959, 25.562], [-10.184, 3.794, 20.843], [-10.184, 3.794, 19.111], [-8.74, 2.958, 18.624], [-11.628, 4.628, 22.086], [-11.627, 6.296, 23.331], [-11.627, 6.296, 25.065], [-10.183, 5.462, 25.562], [-11.627, 6.297, 20.841], [-11.627, 6.297, 19.108], [-10.181, 5.462, 18.62], [-7.293, 2.125, 22.087], [-7.293, 3.793, 23.331], [-7.293, 3.794, 25.065], [-5.849, 2.959, 25.562], [-7.294, 3.794, 20.842], [-7.294, 3.792, 19.109], [-5.848, 2.96, 18.619], [-8.738, 4.627, 22.087], [-8.738, 6.295, 23.331], [-8.738, 6.296, 25.066], [-7.293, 5.462, 25.562], [-8.737, 6.294, 20.842], [-8.737, 6.293, 19.108], [-7.293, 5.458, 18.614], [-4.78, 0.784, 15.489], [-2.383, 1.661, 15.456], [0.005, 2.535, 15.488], [-4.851, -1.707, 15.44], [-2.431, -0.837, 15.456], [-0.029, 0.035, 15.455], [-6.019, 1.668, 13.54], [-3.612, 2.502, 13.54], [-1.204, 3.336, 13.54], [-6.019, -0.834, 13.54], [-3.612, 0.0, 13.54], [-1.204, 0.834, 13.54], [0.0, 0.0, 11.559], [-4.816, -1.668, 11.559], [-2.408, -0.834, 11.559], [0.0, 2.502, 11.559], [-4.816, 0.834, 11.559], [-2.408, 1.668, 11.559], [-1.204, 0.834, 9.6], [-6.019, -0.834, 9.6], [-3.612, 0.0, 9.6], [-1.204, 3.336, 9.6], [-6.019, 1.668, 9.6], [-3.612, 2.502, 9.6], [-2.408, 1.668, 7.622], [0.0, 2.502, 7.622], [-4.816, 0.834, 7.622], [-2.408, 4.17, 7.622], [0.0, 5.004, 7.622], [-4.816, 3.336, 7.622], [-3.612, 2.502, 5.698], [-1.204, 3.336, 5.698], [-6.019, 1.668, 5.698], [-3.612, 0.0, 5.698], [-1.204, 0.834, 5.698], [-6.019, -0.834, 5.698]]}}], "run_times": ["starting structure from the learned potential PET-MAD, 2 runs (65 to 71 atoms): 43 to 63 s each on 16 vCPUs (AMD EPYC).", "r²SCAN+rVV10 relaxation in our DFT code, 2 runs (65 to 71 atoms): 1,407 to 1,904 s each on 60 vCPUs (AMD EPYC).", "r²SCAN+rVV10 single point in our DFT code, 2 runs (65 to 71 atoms): 940 to 1,575 s each on 60 vCPUs (AMD EPYC).", "r²SCAN+rVV10 single points on the whole and its two parts in our DFT code, 2 runs (65 to 71 atoms): 521 to 589 s each on 60 vCPUs (AMD EPYC)."]}